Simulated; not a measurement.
{"formula": "Ag3CrF8", "space_group": "C222", "property": "plasma frequency and Fermi velocity", "method": {"name": "r²SCAN+U (U = 1 eV on Cr)", "program": "The DFT code and BoltzTraP2 26.3.1", "known_error": "In our tests on 28 metals, its plasma frequencies missed the measured ones by 13% in the median and were mostly too high, most of all in the magnets Fe and FeSn, at 1.7 and 2.6 times the measured."}, "notes": ["BoltzTraP2 interpolated the bands from 420 irreducible k-points. The sums over the Fermi surface are at 300 K, without spin–orbit coupling, averaged over magnetic domains. The plasma frequency is Drude's, unscreened. All electrons are taken to have one mean free path λ, which isn't calculated. Correlations that make electrons heavier are left out.", "These figures depend on the U, and this method can leave a real Mott insulator metallic.", "These are the figures of the magnetic order that is given, and can change much with that order.", "The remaining notes are on the crystal's structure and ground state.", "r²SCAN+U can choose the wrong magnetic order, or give one to a crystal that really has none."], "caution": "Some of these results are doubtful; see the notes after them.", "values": {"plasma_frequency_eV": 0.35, "rms_fermi_velocity_1e5_m_per_s": 1.02, "resistivity_times_mean_free_path_1e-16_ohm_m2": 461, "lowest_plasma_frequency_eV": 0.12, "highest_plasma_frequency_eV": 0.49, "resistivity_times_mean_free_path_along_best_axis_1e-16_ohm_m2": 242, "resistivity_times_mean_free_path_along_worst_axis_1e-16_ohm_m2": null}, "structure": {"cell": {"a": 5.58, "b": 10.526, "c": 6.645}, "sites": [["Ag", "2a", 0, 0, 0], ["Ag", "4k", 0.25, 0.25, 0.7492], ["Cr", "2d", 0, 0, 0.5], ["F", "4g", 0, 0.1993, 0], ["F", "4h", 0, 0.1822, 0.5], ["F", "8l", 0.229, 0.0086, 0.7058]], "relaxed_in": "r²SCAN+U (U = 1 eV on Cr)", "starting_structure": "a calculated one from the Alexandria database"}, "ground_state": {"method": "r²SCAN+U", "program": "dft", "energy_above_hull_meV_per_atom": 52, "magnetic_order": "antiferromagnetic"}, "notes_on_the_results": {"notes": ["The plasma frequency is 0.49 eV along c, 0.33 along a and 0.12 along b, with a root mean square of 0.35. On their own k-mesh, these sums have 0.072 states per eV and atom at the Fermi level.", "The resistivity times λ is 242 × 10⁻¹⁶ Ω m² along c, 509 along a and 2400 along b, with a harmonic mean of 461. A product of over 999 isn't given as a value, since it is only rough, and the k-mesh's noise can make it far too low.", "A plasma frequency under 0.2 eV may be mostly the k-mesh's noise.", "In this method it has few carriers, whose number rests on a slight overlap of the bands, so these figures are only rough.", "The remaining notes are on the crystal's structure and ground state.", "In its magnetic order, a distortion strains the crystal by up to 1.2% and shifts atoms by up to 0.09 Å, which is averaged out in the structure that is given.", "The crystal comes out as a metal with its U, which suits insulators: a U favours moments, and an order of charges or orbitals that would open a gap can be missed."]}, "run_times": {"this_property": ["r²SCAN+U single point with band energies, 6 runs (24 atoms, 240 k-points, spin-polarised): from 2.0 min (bands at 65 k-points) to 3.9 min (bands at 320 k-points) on 16 vCPUs (AMD EPYC), summing to 19 min.", "BoltzTraP2, band interpolation and Boltzmann transport, 3 runs (24 atoms, 14 bands): from 4 s (164 irreducible k-points) to 5 s (65 irreducible k-points) on 4 vCPUs (AMD EPYC), summing to 13 s.", "Together these used 5.0 vCPU-hours."]}}